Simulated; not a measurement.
{"formula": "Sc2Ge2O7", "space_group": "C2/m", "property": "core-level shift in X-ray photoemission", "of": {"line": "O 1s", "reference": "IrO₂, in space group 136"}, "method": {"name": "r²SCAN without spin–orbit coupling, with a core electron taken out of one atom in a supercell of 55 atoms, and the valence electrons relaxed (ΔSCF). Our own script subtracts the reference crystal's result", "program": "VASP 6.6.1, with our DFT code and pydefect 0.10.1 for a charged supercell's images", "known_error": "In our tests on 16 lines of oxides with a gap, 11 shifts were 0.4 to 1.5 eV above the measured ones, by 1.1 on average, and the others, which were Ti's and those of the narrow-gap Bi₂O₂Se, were up to 0.8 below them."}, "notes": ["The hole leaves the supercell charged. The screening part includes a correction of +0.66 eV for its periodic images, with the electrons' permittivity of 3.5 to 3.7 that our DFT code gives in r²SCAN.", "Counted from the valence band's top, as the known error's measurements of such crystals are too, a shift tells as much of that top as of the atom's charge. Counted from the Fermi level, as most spectra are, the line would lie higher by up to that top's real distance from the conduction band. The top is r²SCAN's, whose error differs between kinds of state, so a small shift between two crystals with unlike tops may be the functional's.", "The sites of O are numbered as the structure lists them, and a value without a site is the mean over its atoms.", "A positive shift is a higher binding energy than the reference's. The initial-state part is from the level's depth in the ground state, and the screening part is positive where the hole is screened less well than in the reference. Satellites, vibrations and surfaces are left out.", "The level's depth is from the crystal's own cell, and the screening part from two runs of the supercell with the same settings, with the hole and without. There the hole's atom is a species of its own, and the others may have softer PAW files.", "The reference was calculated at its measured structure.", "The remaining notes are on the crystal's structure and ground state.", "The gap in r²SCAN is typically 20 to 30% too narrow, by our tests."], "structure": {"cell": {"a": 6.569, "b": 8.696, "c": 4.921, "beta": 102.68}, "sites": [["Sc", "4g", 0, 0.3093, 0], ["Ge", "4i", 0.2369, 0, 0.4039], ["O", "2c", 0, 0, 0.5], ["O", "4i", 0.4128, 0, 0.7296], ["O", "8j", 0.2382, 0.1669, 0.2046]], "relaxed_in": "r²SCAN", "starting_structure": "a calculated one from the Open Quantum Materials Database"}, "values": {"binding_energy_from_the_valence_band_top_eV": 528.22, "binding_energy_shift_eV": -1.78, "initial_state_part_eV": -3.79, "screening_part_eV": 2.01, "binding_energy_from_the_valence_band_top_by_site_eV": {"O1": 528.31, "O2": 528.29, "O3": 528.16}, "binding_energy_shift_by_site_eV": {"O1": -1.69, "O2": -1.71, "O3": -1.84}, "initial_state_part_by_site_eV": {"O1": -4.01, "O2": -3.68, "O3": -3.8}, "screening_part_by_site_eV": {"O1": 2.32, "O2": 1.97, "O3": 1.96}, "counted_from": "the valence band's top", "reference_counted_from": "the Fermi level"}, "ground_state": {"method": "r²SCAN", "program": "our DFT code", "energy_above_hull_meV_per_atom": 11, "magnetic_order": "none"}, "notes_on_the_results": {"notes": ["The remaining notes are on the crystal's structure and ground state.", "The crystal lies 11 meV per atom above another structure of this formula, one from the Materials Project in space group Fd-3m."]}, "run_times": {"this_property": ["Our DFT code, r²SCAN DFPT permittivity and Born charges with their ground state (11 atoms, 80 k-points, 80-point k-mesh for the density and further k-points of its own for the field's response): 8 s on 16 vCPUs (AMD EPYC).", "pydefect, image-charge correction: 2 s on 4 vCPUs (AMD EPYC).", "Its runs, timed or not, include those on its reference."]}}